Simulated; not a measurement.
{"formula": "BaScGe", "space_group": "P4/nmm", "property": "magnetic ordering temperature, exchange couplings and magnons", "method": {"name": "r²SCAN linear response, with a classical Monte Carlo", "program": "The DFT code and UppASD 6.0.2"}, "notes": ["The spins are turned slightly, with all the electrons free to relax, and the energy is mapped on E = −Σ J e·e over pairs of unit vectors, so a positive J favours parallel spins.", "The Curie–Weiss temperature is much rougher than an ordering temperature, and can have the wrong sign where couplings compete.", "A coupling's neighbours are the number of such pairs that an atom of its first site has, on average.", "The remaining notes are on the crystal's structure and ground state.", "r²SCAN can give a metal moments that are too large, or that the real one lacks, and can choose the wrong order."], "caution": "Some of these results are doubtful; see the notes after them.", "values": {"curie_temperature_K": 249, "mean_field_temperature_K": 395, "curie_weiss_temperature_K": 395, "model_keeps_the_order": true, "magnon_bandwidth_meV": 428, "mean_spins_with_what_they_induce_μB": {"Sc": 0.85}, "chief_couplings": [{"pair": "Sc–Sc", "distance_Å": 3.41, "neighbours": 4, "J_meV": 22.4}, {"pair": "Sc–Sc", "distance_Å": 4.83, "neighbours": 4, "J_meV": 3.5}, {"pair": "Sc–Sc", "distance_Å": 6.83, "neighbours": 4, "J_meV": -1.5}, {"pair": "Sc–Sc", "distance_Å": 7.63, "neighbours": 8, "J_meV": -0.6}, {"pair": "Sc–Sc", "distance_Å": 8.38, "neighbours": 8, "J_meV": 0.6}]}, "structure": {"origin_choice": 2, "cell": {"a": 4.827, "c": 7.65}, "sites": [["Ba", "2c", 0.25, 0.25, 0.3575], ["Sc", "2a", 0.75, 0.25, 0], ["Ge", "2c", 0.25, 0.25, 0.8151]], "relaxed_in": "r²SCAN", "starting_structure": "a calculated one from the Alexandria database"}, "ground_state": {"method": "r²SCAN", "program": "dft", "energy_above_hull_meV_per_atom": 40, "magnetic_order": "ferromagnetic"}, "notes_on_the_results": {"notes": ["In this calculation it is a metal. The moment on Ba (0.32 μB) counts as induced, and not as a spin. Induced moments are by Hirshfeld's partitioning.", "All of one atom's couplings add up to: Sc +102 meV. The model fades them out between 12 and 24 Å, and each sum is of the faded ones, though the chief couplings are given whole.", "In the model this order is stable against every small turn, so no spiral, canting or other order lies lower.", "Moments this small change their size as they turn, which the model leaves out, so the temperatures may be wrong by a factor of two or more.", "The magnons are from linear spin-wave theory without anisotropy, and the stiffness D of ħω = Dq² is 549 meV Å², the geometric mean of three principal values that run from 300 to 740. That is an exchange stiffness A of 2.1 pJ/m. But the long waves depend too much on distant couplings for that to be given as a value. The higher magnons would be broadened by the electrons' spin flips. The model holds these small moments at a fixed size, so its magnons may be far off.", "The response is on a k-mesh of 500 points, with a smearing of 0.1 eV.", "A metal's distant couplings converge slowly. In our test on 142 metals of up to 16 atoms, by the force theorem, a k-mesh 1.5 times as fine, with the couplings faded out by 36 Å, changed the mean-field temperature by a median 1%. It changed those stiffnesses and magnon speeds that we would give as values by a median 3%, and one in ten by over 14%, and it reversed the order's stability against small turns in 9 of the metals."]}, "run_times": {"this_property": ["r²SCAN single point (6 atoms, 96 k-points, spin-polarised, light settings): 7 s on 4 vCPUs (AMD EPYC).", "r²SCAN single point with exchange couplings (6 atoms, 500 k-points, spin-polarised): 16 min on 8 vCPUs (Intel Xeon).", "UppASD, classical Heisenberg Monte Carlo temperature scan with the model's ground state and spin waves (2 spins and 642 couplings per cell, supercells of some thousands of spins): 5.0 min on 2 vCPUs (AMD EPYC).", "Together these used 2.3 vCPU-hours."]}}